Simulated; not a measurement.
{"formula": "LiBr·H2O", "space_group": "Cmcm", "property": "infrared spectrum", "method": {"name": "r²SCAN, from the harmonic vibrations at Γ and the Born charges", "program": "dft", "known_error": "In our tests of r²SCAN on 200 measured infrared and Raman lines of 41 crystals, half of the frequencies were within 1.6% and nine in ten within 7%, soft ones worst, but no intensity was compared with a measurement."}, "notes": ["By symmetry, the optical modes are 8Ag + 7B1g + 5B2g + 7B3g, seen in Raman spectra alone; 8B1u + 9B2u + 7B3u, seen in infrared spectra alone; and 6Au, seen in neither.", "Only a few kinds of bond are examined in naming a mode's motion, so it may also stretch others.", "The lines are at their harmonic, transverse frequencies. Stability away from Γ wasn't calculated. Intensities are areas, averaged over directions and for a mole of the formula as it's written. A relative one has the largest as 100, and is null where symmetry forbids the line. Brackets give the direction of the field that is absorbed. Only the main shares of the kinetic energy are given.", "Harmonic stretches of bonds to H lie several per cent above the real ones.", "The remaining notes are on the crystal's structure and ground state.", "The gap in r²SCAN is typically 20 to 30% too narrow, by our tests."], "values": {"infrared_active_lines": 24, "strongest_line_cm-1": 3538, "its_intensity_km_per_mol": 967, "total_intensity_km_per_mol": 3343, "highest_polar_longitudinal_frequency_cm-1": 3577, "lines": [{"frequency_cm-1": 63, "symmetry": "B2g", "relative_intensity": null, "raman_active": true, "kinetic_energy": "Br 99%"}, {"frequency_cm-1": 68, "symmetry": "Ag", "relative_intensity": null, "raman_active": true, "kinetic_energy": "Br 100%"}, {"frequency_cm-1": 73, "symmetry": "B1g", "relative_intensity": null, "raman_active": true, "kinetic_energy": "Br 92%"}, {"frequency_cm-1": 75, "symmetry": "B1g", "relative_intensity": null, "raman_active": true, "kinetic_energy": "Br 89%"}, {"frequency_cm-1": 90, "symmetry": "Ag", "relative_intensity": null, "raman_active": true, "kinetic_energy": "Br 94%"}, {"frequency_cm-1": 93, "symmetry": "B3u (∥ a)", "relative_intensity": 0, "raman_active": false, "kinetic_energy": "Br 96%"}, {"frequency_cm-1": 93, "symmetry": "Au", "relative_intensity": null, "raman_active": false, "kinetic_energy": "Br 96%"}, {"frequency_cm-1": 105, "symmetry": "B2u (∥ b)", "relative_intensity": 0, "raman_active": false, "kinetic_energy": "Br 99%"}, {"frequency_cm-1": 109, "symmetry": "B3g", "relative_intensity": null, "raman_active": true, "kinetic_energy": "Br 99%"}, {"frequency_cm-1": 126, "symmetry": "B1u (∥ c)", "relative_intensity": 0, "raman_active": false, "kinetic_energy": "O 64%, Li 19%", "motion": "shifts H₂O groups"}, {"frequency_cm-1": 127, "symmetry": "B2u (∥ b)", "relative_intensity": 9, "raman_active": false, "kinetic_energy": "Li 45%, O 33%, Br 19%"}, {"frequency_cm-1": 137, "symmetry": "Au", "relative_intensity": null, "raman_active": false, "kinetic_energy": "Li 70%, O 24%"}, {"frequency_cm-1": 140, "symmetry": "B3g", "relative_intensity": null, "raman_active": true, "kinetic_energy": "O 72%, Li 17%", "motion": "shifts H₂O groups"}, {"frequency_cm-1": 140, "symmetry": "B3u (∥ a)", "relative_intensity": 8, "raman_active": false, "kinetic_energy": "Li 87%"}, {"frequency_cm-1": 141, "symmetry": "B1g", "relative_intensity": null, "raman_active": true, "kinetic_energy": "Li 83%"}, {"frequency_cm-1": 146, "symmetry": "B1u (∥ c)", "relative_intensity": 12, "raman_active": false, "kinetic_energy": "Li 51%, O 28%, Br 18%"}, {"frequency_cm-1": 151, "symmetry": "B3u (∥ a)", "relative_intensity": 9, "raman_active": false, "kinetic_energy": "Li 70%"}, {"frequency_cm-1": 170, "symmetry": "Ag", "relative_intensity": null, "raman_active": true, "kinetic_energy": "Li 73%, O 26%"}, {"frequency_cm-1": 191, "symmetry": "B2u (∥ b)", "relative_intensity": 0, "raman_active": false, "kinetic_energy": "Li 56%, O 33%"}, {"frequency_cm-1": 196, "symmetry": "B2g", "relative_intensity": null, "raman_active": true, "kinetic_energy": "O 86%", "motion": "shifts H₂O groups"}, {"frequency_cm-1": 201, "symmetry": "Au", "relative_intensity": null, "raman_active": false, "kinetic_energy": "O 57%, Li 23%, H 20%", "motion": "shifts H₂O groups"}, {"frequency_cm-1": 207, "symmetry": "B1u (∥ c)", "relative_intensity": 2, "raman_active": false, "kinetic_energy": "Li 59%, O 36%"}, {"frequency_cm-1": 208, "symmetry": "B1g", "relative_intensity": null, "raman_active": true, "kinetic_energy": "O 72%", "motion": "shifts H₂O groups"}, {"frequency_cm-1": 213, "symmetry": "B3u (∥ a)", "relative_intensity": 1, "raman_active": false, "kinetic_energy": "O 49%, H 24%, Li 21%", "motion": "shifts H₂O groups"}, {"frequency_cm-1": 226, "symmetry": "Ag", "relative_intensity": null, "raman_active": true, "kinetic_energy": "O 64%, Li 24%", "motion": "shifts H₂O groups"}, {"frequency_cm-1": 229, "symmetry": "B3g", "relative_intensity": null, "raman_active": true, "kinetic_energy": "O 86%", "motion": "shifts H₂O groups"}, {"frequency_cm-1": 239, "symmetry": "B2u (∥ b)", "relative_intensity": 6, "raman_active": false, "kinetic_energy": "O 58%, Li 36%", "motion": "shifts H₂O groups"}, {"frequency_cm-1": 265, "symmetry": "B2u (∥ b)", "relative_intensity": 0, "raman_active": false, "kinetic_energy": "Li 72%, O 22%"}, {"frequency_cm-1": 266, "symmetry": "Ag", "relative_intensity": null, "raman_active": true, "kinetic_energy": "O 84%", "motion": "shifts H₂O groups"}, {"frequency_cm-1": 383, "symmetry": "B1u (∥ c)", "relative_intensity": 5, "raman_active": false, "kinetic_energy": "Li 80%, O 20%"}, {"frequency_cm-1": 422, "symmetry": "B2u (∥ b)", "relative_intensity": 8, "raman_active": false, "kinetic_energy": "Li 81%, O 18%"}, {"frequency_cm-1": 447, "symmetry": "B3g", "relative_intensity": null, "raman_active": true, "kinetic_energy": "Li 77%, O 21%"}, {"frequency_cm-1": 461, "symmetry": "Au", "relative_intensity": null, "raman_active": false, "kinetic_energy": "H 86%", "motion": "turns H₂O groups"}, {"frequency_cm-1": 468, "symmetry": "B1u (∥ c)", "relative_intensity": 5, "raman_active": false, "kinetic_energy": "Li 81%, O 17%"}, {"frequency_cm-1": 502, "symmetry": "B3u (∥ a)", "relative_intensity": 13, "raman_active": false, "kinetic_energy": "H 81%", "motion": "turns H₂O groups"}, {"frequency_cm-1": 531, "symmetry": "B2g", "relative_intensity": null, "raman_active": true, "kinetic_energy": "H 95%", "motion": "turns H₂O groups"}, {"frequency_cm-1": 540, "symmetry": "B1g", "relative_intensity": null, "raman_active": true, "kinetic_energy": "H 94%", "motion": "turns H₂O groups"}, {"frequency_cm-1": 545, "symmetry": "B2g", "relative_intensity": null, "raman_active": true, "kinetic_energy": "H 99%", "motion": "turns H₂O groups"}, {"frequency_cm-1": 569, "symmetry": "B1g", "relative_intensity": null, "raman_active": true, "kinetic_energy": "H 96%", "motion": "turns H₂O groups"}, {"frequency_cm-1": 588, "symmetry": "Au", "relative_intensity": null, "raman_active": false, "kinetic_energy": "H 98%", "motion": "turns H₂O groups"}, {"frequency_cm-1": 654, "symmetry": "B3u (∥ a)", "relative_intensity": 0, "raman_active": false, "kinetic_energy": "H 93%", "motion": "turns H₂O groups"}, {"frequency_cm-1": 656, "symmetry": "B1u (∥ c)", "relative_intensity": 15, "raman_active": false, "kinetic_energy": "H 88%", "motion": "turns H₂O groups"}, {"frequency_cm-1": 689, "symmetry": "B3g", "relative_intensity": null, "raman_active": true, "kinetic_energy": "H 88%", "motion": "turns H₂O groups"}, {"frequency_cm-1": 728, "symmetry": "Ag", "relative_intensity": null, "raman_active": true, "kinetic_energy": "H 90%", "motion": "turns H₂O groups"}, {"frequency_cm-1": 731, "symmetry": "B2u (∥ b)", "relative_intensity": 27, "raman_active": false, "kinetic_energy": "H 87%", "motion": "turns H₂O groups"}, {"frequency_cm-1": 1625, "symmetry": "B1u (∥ c)", "relative_intensity": 18, "raman_active": false, "kinetic_energy": "H 93%", "motion": "bends H₂O groups"}, {"frequency_cm-1": 1650, "symmetry": "B2u (∥ b)", "relative_intensity": 10, "raman_active": false, "kinetic_energy": "H 93%", "motion": "bends H₂O groups"}, {"frequency_cm-1": 1660, "symmetry": "B3g", "relative_intensity": null, "raman_active": true, "kinetic_energy": "H 93%", "motion": "bends H₂O groups"}, {"frequency_cm-1": 1673, "symmetry": "Ag", "relative_intensity": null, "raman_active": true, "kinetic_energy": "H 93%", "motion": "bends H₂O groups"}, {"frequency_cm-1": 3503, "symmetry": "B1u (∥ c)", "relative_intensity": 58, "raman_active": false, "kinetic_energy": "H 96%", "motion": "stretches O–H symmetrically"}, {"frequency_cm-1": 3504, "symmetry": "B3g", "relative_intensity": null, "raman_active": true, "kinetic_energy": "H 96%", "motion": "stretches O–H symmetrically"}, {"frequency_cm-1": 3505, "symmetry": "Ag", "relative_intensity": null, "raman_active": true, "kinetic_energy": "H 96%", "motion": "stretches O–H symmetrically"}, {"frequency_cm-1": 3514, "symmetry": "Au", "relative_intensity": null, "raman_active": false, "kinetic_energy": "H 93%", "motion": "stretches O–H antisymmetrically"}, {"frequency_cm-1": 3515, "symmetry": "B2g", "relative_intensity": null, "raman_active": true, "kinetic_energy": "H 93%", "motion": "stretches O–H antisymmetrically"}, {"frequency_cm-1": 3524, "symmetry": "B2u (∥ b)", "relative_intensity": 39, "raman_active": false, "kinetic_energy": "H 96%", "motion": "stretches O–H symmetrically"}, {"frequency_cm-1": 3530, "symmetry": "B1g", "relative_intensity": null, "raman_active": true, "kinetic_energy": "H 93%", "motion": "stretches O–H antisymmetrically"}, {"frequency_cm-1": 3538, "symmetry": "B3u (∥ a)", "relative_intensity": 100, "raman_active": false, "kinetic_energy": "H 93%", "motion": "stretches O–H antisymmetrically"}]}, "structure": {"cell": {"a": 8.062, "b": 7.97, "c": 7.898}, "sites": [["Li", "4a", 0, 0, 0], ["Li", "4c", 0, 0.3068, 0.25], ["O", "8f", 0, 0.2573, -0.0013], ["H", "16h", 0.0946, 0.3056, 0.5614], ["Br", "8g", 0.2432, 0.0258, 0.25]], "relaxed_in": "r²SCAN", "starting_structure": "a measured one from the Crystallography Open Database"}, "ground_state": {"method": "r²SCAN", "program": "dft", "energy_above_hull_meV_per_atom": 0, "magnetic_order": "none"}, "notes_on_the_results": {"notes": ["The Born charges, as means over directions and each element's atoms, are 1.18 for Li, −1.21 for O, 0.58 for H and −1.14 for Br. A line's dipole needn't follow from the mean Born charges, since their principal values run from 0.35 to 0.97 for H."]}, "run_times": {"this_property": ["r²SCAN DFPT Γ-point phonons, permittivity and Born charges with their ground state (20 atoms, 32 k-points, further k-points of its own for the field's response): 20 s on 16 vCPUs (AMD EPYC)."]}}